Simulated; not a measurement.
{"step": "Pt(CH3)2(CO)2* → Pt(CH3)(CO)2* + CH3*", "covered_by": "Si*, 25 in the cell, or 15.8 a nm²", "face": "PtSi(011)", "about": "Part of a network of reactions for the thermal atomic layer deposition of PtSi on itself. The slab was cut from the crystal at rev-vdW-DF2's lattice (a = 5.657, b = 3.626, c = 5.967 Å), and is 8.2 Å thick, with its lowest 50% of atoms held and Si outermost. In rev-vdW-DF2 it had the lowest surface energy of 37 endings of 9 low-index faces that aren't polar, each in its smallest cell, at chemical potentials midway between those of the film's equilibria with its two neighbouring solids. In rev-vdW-DF2's tests of this slab with Cl, CO and an adatom, a finer k-mesh than the energies' moved an energy of adsorption by up to 0.02 eV (1.4%), and more held layers by 0.11 eV (9.7%), where the percentages are of those energies' mean size.", "method": "Plane-wave PAW DFT in our DFT code. rev-vdW-DF2 made the structures and vibrations, from starts that learned potentials proposed, and r²SCAN+rVV10, optB88-vdW and RPBE are single points on those structures. optB88-vdW is close kin to rev-vdW-DF2, so their agreement shows little. RPBE has no dispersion, so it binds large fragments too weakly, to the slab and to each other. A star marks what is adsorbed. Energies are electronic, with no zero-point energy unless they say so. PET-MAD ran with D3 dispersion. The slab is Pt48Si48, with its lowest 48 atoms held, in a cell of 1.58 nm² by 30 Å, with a dipole correction. Its k-mesh is 2×2 shifted for structures and 2×2 shifted for energies, which are extrapolated from a Gaussian smearing of 0.2 eV. Each energy had a search for lower electronic states. rev-vdW-DF2's also tested for a magnet, and the other methods have spin only where it found one. In a bond or a structure the slab's atoms are marked (s) and the layer's (l), and z is from the slab's highest atom under the layer alone. Atoms count as bonded within 1.22 times the sum of their covalent radii plus 0.1 Å, and hollows of different stacking aren't told apart. Wavenumbers are with the slab held still, so by the reduced mass the stretch of a bond to one of its atoms is too low, by up to about half where that atom is much the lighter. The layer is held still too, so the stretch of a heavy atom's bond to one of its light atoms can be several times too low. The layer serves as the surface. Its atoms stay near their places in the lowest arrangement found in which all touch the slab, and none of the slab's moves by over about 1.8 Å. Each energy is taken against that layer alone. Whatever the equation names is added to the whole layer. Whether such a layer would form, or last at a process's temperature, isn't tested here. Each reactant and product is at its lowest found, in a cell of its own with the whole layer.", "the_layer_alone_in_rev-vdW-DF2": {"copies_by_their_bonds": {"Si to 1 Pt and 1 Si": 13, "Si to 1 Si": 7, "Si to 1 Pt and 2 Si": 2, "Si to 2 Pt and 1 Si": 2, "no bond to the slab": 1}, "contacts_of_bonding_length_between_copies": {"Si–Si": 39}, "it_rebuilds_the_face": "It moves atoms of the slab by up to about 0.8 Å."}, "search": "The learned potential PET-MAD began 18 scans and 40 guesses with the bonds half made, and refined the lowest. DFT tried 2 of its lowest paths, and a lower one may exist. Moves between sites are taken to be faster than the step.", "known_errors": ["Against 15 barriers of small molecules on Ru, Rh, Ir and NiAl, derived from measurements (three are those of functionals that match molecular beams, one of them RPBE), the mean absolute error was 0.41 eV (46% of the mean size) in rev-vdW-DF2, 0.50 (55%) in r²SCAN+rVV10, 0.35 (39%) in optB88-vdW and 0.16 (18%) in RPBE. On average rev-vdW-DF2 put the 7 from the gas 0.56 eV (77%) too low, the 5 splittings on the surface 0.29 eV (31%) too low and the 3 recombinations 0.28 eV (22%) too high. In rev-vdW-DF2, 29 differences between them of over 0.2 eV (0.87 on average) were 58% off, and 86% had the right sign. So rev-vdW-DF2 missed our pass mark (0.2 eV and 25%, with differences under 50% off and 85% right in sign). RPBE met it. Trends between faces are barely tested. No measured case had a halogen, a precursor or a large ligand, or was on Mo or a silicide.", "In all 26 whole reactions that were checked against tabulated enthalpies (of metal halides, carbonyls and RuO₄), all four methods put the way from the gaseous precursor to the film too far uphill, by a mean 1.6 to 1.9 eV a molecule (47% to 57% of the mean size). Their spread doesn't show this error, and how it's shared among the steps is unknown.", "That check is of clean faces. Among spectators only two values were checked, water's binding among O on Ru and CO's barrier to burning among O on Rh (with 0.44 of a layer, against the measured 0.5), and the mean absolute error was 0.18 eV (20% of the mean size) in rev-vdW-DF2, 0.33 (37%) in r²SCAN+rVV10, 0.18 (21%) in optB88-vdW and 0.27 (30%) in RPBE. These are too few for a pass.", "A lower arrangement may exist. A fragment that is no step's reactant has seldom had such a start.", "Of 161 random states and tops on covered faces, a search twice as long from another seed found one lower by over 0.1 eV for 29 (18%), by 1.12 eV at most, and only a higher one for 25. It found one for 1 of the 2 that had none.", "In 14 random cases with no spin in the narrower cells, VASP's r²SCAN+rVV10 gave the saddles' heights over their two ends within 0.008 eV of this program's on average (1.0% of their mean size), and 0.04 eV at worst."], "outcome": "The top is a saddle that was converged on DFT's forces, with a negative curvature along its mode. DFT relaxations from its two sides gave the structures before and after it. Those could stop at 0.05 eV/Å, so either may be a shelf and no true minimum.", "top_above_the_reactants_eV": {"covered": {"rev-vdW-DF2": 0.63, "r²SCAN+rVV10": 0.66, "optB88-vdW": 0.68, "RPBE": 0.81, "range": "0.18 eV, 26% of their mean size (0.05 eV without RPBE)"}, "clean": {"rev-vdW-DF2": 0.29, "r²SCAN+rVV10": 0.26, "optB88-vdW": 0.35, "RPBE": 0.44}}, "top_above_the_free_molecule_eV": {"covered": {"rev-vdW-DF2": -0.45, "r²SCAN+rVV10": -0.5, "optB88-vdW": -0.65, "RPBE": 0.83, "range": "1.48 eV, 244% of their mean size (0.20 eV without RPBE)", "signs": "differ, but only by RPBE's"}, "clean": {"rev-vdW-DF2": -1.05, "r²SCAN+rVV10": -1.38, "optB88-vdW": -1.09, "RPBE": 0.24}}, "rise_of_the_top_from_the_clean_face_eV": {"rev-vdW-DF2": 0.61, "r²SCAN+rVV10": 0.88, "optB88-vdW": 0.44, "RPBE": 0.58, "range": "0.44 eV, 70% of their mean size (0.44 eV without RPBE)", "signs": "agree"}, "rates": {"about": "By transition-state theory, at kT/h over the highest in free energy of the top and the two sides, with no tunnelling, diffusion or count of equivalent paths. Where two fragments meet, a constant is per site, and is to be multiplied by both coverages. The adsorbate's atoms vibrate harmonically on a rigid slab, with imaginary modes and those under 50 cm⁻¹ raised to that, which understates the entropy of what is loosely bound. They leave out the layer's own vibrations and the entropy of its arrangements. The products apart have no energy here, so no rise to them is counted.", "°C": [200, 300, 400], "forward": {"rev-vdW-DF2_zero_point_change_to_the_top_eV": -0.04, "rev-vdW-DF2_prefactor_over_the_top_at_300_°C_per_s": "3.6e+11", "log10_rate_constant_per_s": {"rev-vdW-DF2": [5.3, 6.4, 7.1], "r²SCAN+rVV10": [5.0, 6.1, 6.9], "optB88-vdW": [4.7, 5.9, 6.8], "RPBE": [3.4, 4.8, 5.8], "range": [1.9, 1.6, 1.3], "range_without_RPBE": [0.6, 0.5, 0.3]}}, "from_the_gas": {"about": "Of an ideal gas that is trapped at every collision, and then either leaves or takes this step, on 15 sites a nm².", "collisions_per_site_and_s_at_10_Pa": [4800.0, 4400.0, 4000.0], "log10_chance_per_collision": {"rev-vdW-DF2": [-1.4, -2.1, -2.6], "r²SCAN+rVV10": [-0.9, -1.6, -2.2], "optB88-vdW": [-0.1, -0.5, -1.1], "RPBE": [-14.9, -13.3, -12.1], "range": [14.8, 12.8, 11.0], "range_without_RPBE": [1.3, 1.6, 1.5]}}}, "in_rev-vdW-DF2": {"apart": {"Pt(CH3)2(CO)2*": "Pt to 1 Si", "CH3*": "C to 1 Si"}, "along_the_path": {"before": {"eV_against_the_top_on_the_structures_mesh": -0.18, "parting_Pt1–C6_Å": 2.13, "bonded": "Pt to 1 Si; C to 1 Si"}, "top": {"eV_against_the_top_on_the_structures_mesh": 0.0, "parting_Pt1–C6_Å": 2.27, "bonded": "Pt to 1 Si; C to 1 Si (×2)"}, "after": {"eV_against_the_top_on_the_structures_mesh": -0.52, "parting_Pt1–C6_Å": 3.23, "bonded": "C to 1 Si (×2)"}}, "at_the_top": {"bonds_to_the_slab_Å": {"Pt1–Si(l)": [2.39], "C6–Si(l)": [2.4], "C10–Si(l)": [2.09]}, "own_bonds_Å": {"Pt1–C2": 2.1, "Pt1–C6": 2.27, "Pt1–C10": 2.08, "C10–O11": 1.19, "Pt1–C12": 1.95, "C12–O13": 1.15}, "bader_charge_e": -0.9, "bader_charges_e": {"Pt1": 0.14, "C2": -0.18, "C6": -0.3, "C10": 0.51, "O11": -1.08, "C12": 1.01, "O13": -1.1}, "work_function_eV": {"the_layer_alone": 4.58, "with_it": 4.55}, "wavenumbers_cm-1": "116i 29 43 62 75 76 109 115 141 188 197 213 228 306 375 387 417 427 472 516 556 609 762 771 827 1156 1206 1390 1392 1399 1409 1735 2034 2918 2921 2984 2992 3016 3038", "structure_Å": "Pt1 0.00 0.00 4.68; C2 -1.88 0.86 5.04; H3 -2.67 0.10 5.03; H4 -1.82 1.31 6.05; H5 -2.14 1.67 4.33; C6 -0.96 -2.04 4.88; H7 -0.37 -2.94 4.64; H8 -2.01 -2.19 4.58; H9 -0.96 -1.90 5.97; C10 0.57 1.98 4.40; O11 0.80 2.85 5.18; C12 1.81 -0.70 4.88; O13 2.84 -1.07 5.21; Si(l) -0.72 -1.09 2.68; Si(l) 0.65 2.27 2.34"}}, "doubts": ["Some of these results are doubtful; see the notes after them."], "notes_on_the_results": {"doubts": ["Pt(CH3)2(CO)2* moves distant atoms of the slab or the layer by up to 0.64 Å, so its energy may include a change of the face itself.", "On PET-MAD 23 of 112 starts of Pt(CH3)2(CO)2* on the clean face broke up, so it may split as it lands. Its state is only the lowest that stayed whole.", "CH3* moves distant atoms of the slab or the layer by up to 0.87 Å, so its energy may include a change of the face itself.", "The top moves distant atoms of the slab or the layer by up to 0.62 Å, so its energy may include a change of the face itself."]}, "run_times": ["a search for a fragment's layers with the learned potential PET-MAD (124 atoms): 2,722 s on 16 vCPUs (AMD EPYC).", "anneals by molecular dynamics, and relaxations with a learned potential, and not DFT (121 atoms): 119 s on one shared H100.", "relaxations with a learned potential, and not DFT (121 atoms): 1 s on one shared H100.", "rev-vdW-DF2 relaxation of a slab in our DFT code, 5 runs (121 atoms): 138 to 250 s each on 16 vCPUs (AMD EPYC, Intel Xeon).", "rev-vdW-DF2 single point on a slab in our DFT code, with a search for lower electronic states, 4 runs (121 to 134 atoms): 53 to 685 s each on 16 vCPUs (AMD EPYC, Intel Xeon).", "a search for a fragment's poses with the learned potential PET-MAD (134 atoms): 1,891 s on 16 vCPUs (Intel Xeon).", "a search for a step's saddles with the learned potential PET-MAD (134 atoms): 2,866 s on 16 vCPUs (AMD EPYC).", "rev-vdW-DF2 search for a saddle and its ends in our DFT code, with the learned potential PET-MAD choosing the steps (134 atoms): 13,311 s on 16 vCPUs (Intel Xeon).", "r²SCAN+rVV10 single point on a slab in our DFT code, with a search for lower electronic states, 2 runs (121 to 134 atoms): 326 to 430 s each on 16 vCPUs (AMD EPYC, Intel Xeon).", "optB88-vdW single point on a slab in our DFT code, with a search for lower electronic states, 2 runs (121 to 134 atoms): 74 to 210 s each on 16 vCPUs (Intel Xeon).", "RPBE single point on a slab in our DFT code, with a search for lower electronic states, 2 runs (121 to 134 atoms): 57 to 65 s each on 16 vCPUs (AMD EPYC, Intel Xeon).", "rev-vdW-DF2 force constants of an adsorbate by finite differences in our DFT code, 3 runs (134 atoms): 1,029 to 1,393 s each on 16 vCPUs (Intel Xeon)."]}